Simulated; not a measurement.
{"formula": "C11H7ClFN3O", "space_group": "Cc", "property": "electric field gradients and quadrupole couplings", "method": {"name": "r²SCAN+rVV10", "program": "dft", "known_error": "In our tests on 74 crystals, 83 quadrupole couplings of various elements lay typically 10% from the measured ones, and within 25% four times in five, though small ones can be far off."}, "notes": ["The gradients are for atoms at rest. Vzz is the tensor's principal value of largest size. A coupling is the size of eQVzz/h, for the isotope's tabulated quadrupole moment Q (Stone, IAEA, INDC(NDS)-0833, 2021). A site's number counts its element's sites in the structure's order.", "Our tests had no ²H, and no ¹⁴N in a molecule. Where water or a CH₃, NH₃ or NH₄ group turns, a measured coupling is an average, and can be far smaller.", "The remaining notes are on the crystal's structure and ground state.", "In a crystal of molecules, the gap in r²SCAN+rVV10 was typically 35 to 45% narrower than by G₀W₀ in our tests."], "caution": "Some of these results are doubtful; see the notes after them.", "structure": {"cell": {"a": 18.571, "b": 3.741, "c": 14.762, "beta": 100.84}, "sites": [["C", "4a", 0, -0.0003, 0], ["C", "4a", 0.0082, 0.0204, 0.3487], ["C", "4a", 0.1623, 0.3999, 0.0653], ["C", "4a", 0.1696, 0.3388, 0.1587], ["C", "4a", 0.2175, 0.2773, 0.0222], ["C", "4a", 0.2294, 0.1641, 0.2092], ["C", "4a", 0.2794, 0.0965, 0.0699], ["C", "4a", 0.2841, 0.0427, 0.1647], ["C", "4a", 0.3954, 0.2007, 0.553], ["C", "4a", 0.4343, 0.3131, 0.4775], ["C", "4a", 0.4421, 0.3339, 0.3259], ["H", "4a", 0.0223, 0.0659, 0.5715], ["H", "4a", 0.0376, 0.1044, 0.2954], ["H", "4a", 0.1164, 0.4547, 0.5258], ["H", "4a", 0.2333, 0.1205, 0.2823], ["H", "4a", 0.3304, 0.1027, 0.7025], ["H", "4a", 0.32, 0.0032, 0.9512], ["H", "4a", 0.4198, 0.2699, 0.2546], ["O", "4a", 0.4208, 0.2657, 0.6341], ["N", "4a", 0.0369, 0.1053, 0.4356], ["N", "4a", 0.3315, 0.0262, 0.5209], ["N", "4a", 0.405, 0.2308, 0.3901], ["Cl", "4a", 0.2085, 0.3572, 0.9049], ["F", "4a", 0.1161, 0.4589, 0.2018]], "relaxed_in": "r²SCAN+rVV10", "starting_structure": "a measured one from the Crystallography Open Database"}, "values": {"sites": {"C1": {"Vzz_1e21_V_per_m2": 3.22, "asymmetry": 0.53}, "C2": {"Vzz_1e21_V_per_m2": 3.43, "asymmetry": 0.55}, "C3": {"Vzz_1e21_V_per_m2": 2.18, "asymmetry": 0.42}, "C4": {"Vzz_1e21_V_per_m2": -4.23, "asymmetry": 0.95}, "C5": {"Vzz_1e21_V_per_m2": 3.22, "asymmetry": 0.85}, "C6": {"Vzz_1e21_V_per_m2": 2.3, "asymmetry": 0.17}, "C7": {"Vzz_1e21_V_per_m2": -2.28, "asymmetry": 0.29}, "C8": {"Vzz_1e21_V_per_m2": 2.56, "asymmetry": 0.46}, "C9": {"Vzz_1e21_V_per_m2": 2.94, "asymmetry": 0.67}, "C10": {"Vzz_1e21_V_per_m2": 2.36, "asymmetry": 0.59}, "C11": {"Vzz_1e21_V_per_m2": 3.39, "asymmetry": 0.67}, "H1": {"Vzz_1e21_V_per_m2": 2.75, "asymmetry": 0.05, "isotope": "2H", "quadrupole_coupling_size_MHz": 0.19, "highest_NQR_line_MHz": 0.145}, "H2": {"Vzz_1e21_V_per_m2": 2.77, "asymmetry": 0.06, "isotope": "2H", "quadrupole_coupling_size_MHz": 0.191, "highest_NQR_line_MHz": 0.146}, "H3": {"Vzz_1e21_V_per_m2": 2.68, "asymmetry": 0.08, "isotope": "2H", "quadrupole_coupling_size_MHz": 0.185, "highest_NQR_line_MHz": 0.143}, "H4": {"Vzz_1e21_V_per_m2": 2.9, "asymmetry": 0.07, "isotope": "2H", "quadrupole_coupling_size_MHz": 0.2, "highest_NQR_line_MHz": 0.154}, "H5": {"Vzz_1e21_V_per_m2": 2.87, "asymmetry": 0.04, "isotope": "2H", "quadrupole_coupling_size_MHz": 0.198, "highest_NQR_line_MHz": 0.151}, "H6": {"Vzz_1e21_V_per_m2": 3.3, "asymmetry": 0.18, "isotope": "2H", "quadrupole_coupling_size_MHz": 0.228, "highest_NQR_line_MHz": 0.182}, "H7": {"Vzz_1e21_V_per_m2": 2.75, "asymmetry": 0.07, "isotope": "2H", "quadrupole_coupling_size_MHz": 0.19, "highest_NQR_line_MHz": 0.146}, "O": {"Vzz_1e21_V_per_m2": -15.6, "asymmetry": 0.13, "isotope": "17O", "quadrupole_coupling_size_MHz": 9.68, "highest_NQR_line_MHz": 2.89}, "N1": {"Vzz_1e21_V_per_m2": -10.6, "asymmetry": 0.48, "isotope": "14N", "quadrupole_coupling_size_MHz": 5.26, "highest_NQR_line_MHz": 4.58}, "N2": {"Vzz_1e21_V_per_m2": -6.6, "asymmetry": 0.45, "isotope": "14N", "quadrupole_coupling_size_MHz": 3.26, "highest_NQR_line_MHz": 2.82}, "N3": {"Vzz_1e21_V_per_m2": -10.1, "asymmetry": 0.45, "isotope": "14N", "quadrupole_coupling_size_MHz": 4.98, "highest_NQR_line_MHz": 4.29}, "Cl": {"Vzz_1e21_V_per_m2": 34.8, "asymmetry": 0.09, "Vzz_axis": "towards a neighbouring C", "isotope": "35Cl", "quadrupole_coupling_size_MHz": 68.8, "highest_NQR_line_MHz": 34.4}, "F": {"Vzz_1e21_V_per_m2": 27.5, "asymmetry": 0.16}}}, "ground_state": {"method": "r²SCAN+rVV10", "program": "dft", "energy_above_hull_meV_per_atom": 317, "magnetic_order": "none"}, "notes_on_the_results": {"notes": ["Among the atoms of Cl, Vzz lies along 2 different directions.", "By Löwdin's projections, Cl's p orbital along the axis of Vzz holds 1.27 electrons, and the two across it 1.93 each on average. These counts move charge from anions to cations, so they compare only between sites with like neighbours, and to about 0.03 electron. In our tests such counts followed large changes of a gradient, but not always those of about 10%.", "Where the asymmetry is near 1, Vzz's sign and axis say little."]}, "run_times": {"this_property": ["r²SCAN+rVV10 single point with electric field gradients (48 atoms, 80 k-points): 14 s on 16 vCPUs (AMD EPYC).", "r²SCAN+rVV10 single point (48 atoms, 80 k-points): 20 s on 16 vCPUs (AMD EPYC).", "Together these used 9.1 vCPU-minutes."]}}